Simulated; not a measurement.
{"formula": "Ti2V4C3S3", "space_group": "C2/c", "property": "altermagnetism and spin splitting", "method": {"name": "r²SCAN", "program": "dft", "known_error": "Its classing of a given order agreed with a second analysis for all 137 antiferromagnets in our tests, so it is as sure as the calculated order and structure."}, "notes": ["In the calculated order, spins are opposed in all of the V1–V2 pairs at 2.69 Å and in all of the V2–V2 pairs at 2.70 Å. An element's sites are numbered as they come in the structure. The real crystal's pattern can be another."], "caution": "The crystal's structure or ground state is in some doubt; see the notes after the results.", "structure": {"cell": {"a": 9.486, "b": 5.481, "c": 11.255, "beta": 106.27}, "sites": [["Ti", "8f", 0.0503, 0.0833, 0.8991], ["V", "8f", 0.1145, 0.4185, 0.0922], ["V", "8f", 0.2183, 0.4159, 0.4077], ["C", "4c", 0.25, 0.25, 0], ["C", "8f", 0.0831, 0.2503, 0.5], ["S", "4e", 0, 0.5737, 0.25], ["S", "8f", 0.1715, 0.0886, 0.2497]], "relaxed_in": "r²SCAN", "starting_structure": "a calculated one from the Open Quantum Materials Database"}, "values": {"is_altermagnet": false, "largest_spin_moment_within_a_sphere_μB": 0.57}, "ground_state": {"method": "r²SCAN", "program": "dft", "energy_above_hull_meV_per_atom": 68, "magnetic_order": "antiferromagnetic", "kind_of_order_is_decided_in_this_method": false}, "notes_on_the_results": {"notes": ["It isn't an altermagnet, since an inversion takes one spin's atoms to the other's, which makes the two spins' bands the same at every k-point. None of the orders that were searched is one.", "The remaining notes are on the crystal's structure and ground state.", "The magnetic order is undecided, since the lowest states are too close to rank with confidence. Only some starts reach its moments, and DFT often gives such a metal moments that the real one lacks, so this one's may not be real."]}}